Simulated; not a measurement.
{"material": "ZrO2 with Ge on 25% of the cation sites, stress-free", "series": ["ZrO2 with n Ge on cation sites, in a cell of 32 formula units, stress-free: the number n changes", "Fluorite oxides with 8 Ge on cation sites, in a cell of 32 formula units, stress-free: the host changes", "ZrO2 with 8 X on cation sites, in a cell of 32 formula units, stress-free: the element X changes"], "method": "Plane-wave PAW DFT in our DFT code, with static nuclei, in a neutral periodic cell of 32 formula units, Zr24Ge8O64. Structures were searched with the learned potential PET-MAD, which also proposed the steps, and relaxed on r²SCAN+rVV10's forces at the k-point (¼, ¼, ¼). Values in r²SCAN, PBEsol and LDA are each relaxed again in that functional, on its own lattice, and HSE06's are single points on the r²SCAN+rVV10 structures. Energies, gaps and charges are taken on four k-points that include Γ, after a search for lower electronic states, which also tries spin in the main method, and in the others if the gap is narrow. A gap is between the last filled and the first empty level there, a defect's included. The smooth cutoff is centred at 570 eV, or 510 eV in HSE06. The cell's edges are free and its angles held, but for the monoclinic phase's own. The polar phase's long axis is a, its polar and spacer layers alternate along b, and its polar axis is c. Space groups are those of the pure oxides. Each phase was tested for a plateau by relaxing its atoms further, towards 0.001 eV/Å, and then its cell if they moved, and any fall of over 0.5 meV per formula unit was kept. The cations are in one fixed quasi-random arrangement. VASP 6.6.1 repeated the r²SCAN+rVV10 points at (¼, ¼, ¼) and 600 eV. Coordinations are Hoppe's effective ones, with their weighted bond lengths. The search for the tetragonal phase leans against forms in which Hf and Zr lose their eighth bond, and of two searches for a sevenfold phase, one that keeps it whole is preferred to one that half collapses. Two cells' levels are lined up by the mean electrostatic potential at their O atoms. There is no vibrational, surface or interface energy.", "known_errors": ["The checks against measurements give mean differences, for r²SCAN+rVV10 unless another method is named. Our marks were set beforehand. A value's is in brackets, and changes between compositions or stresses have to be within 50% of their size, with 80% going the right way.", "The polar phase's lattice constants, against measured ones of HfO2 with Ce, Y or Zr and of ZrO2: 0.6% off on 16 values (mark 1%). This met our marks.", "The HSE06 gap, against a film of Hf0.5Zr0.5O2: 6% too high on 1 value (mark 10%). This met our marks.", "The tetragonal phase's energy over the monoclinic's at 0 K, against the heats of that change in hot HfO2 and ZrO2: 28% too high on 2 values (mark 30%); the change is 98% off. This missed our marks.", "Whether the dopants with which one lab found a high remanent polarisation (Y, La, Sr, Ba, Nd, Sm and Er) favour polar over monoclinic HfO2, at 6.25%, more than those with a low one (Al, Ga, In, Mg, Co and Ni): 42 of 42 pairs go the right way. This met our marks. The order within either group wasn't tested.", "Which way HfO2's phases move with more Y, Sr, Ba, Mg or Ce, against experiment: 5 of 6 go the right way. This met our marks. The wrong one is Mg's.", "Other dopants weren't checked, nor the effects of vacancies or strain.", "VASP's r²SCAN+rVV10 differs by 6% on 23 energies (of 36 meV per formula unit on average).", "In undoped crystals, on 33 energies (of 47 meV per formula unit on average), the differences from the RPA are 6% for r²SCAN+rVV10, 33% for r²SCAN, 13% for PBEsol, 35% for LDA and 50% for HSE06.", "A doped cell's stress-free phases are searched twice, the second time harder. So a lower form may remain.", "Another quasi-random arrangement of the dopants changed 84 energies between phases by 24% on average, and 28 meV per formula unit at most."], "doubts": ["Some of these results are doubtful; see the notes after them."], "energy_over_the_monoclinic_phase_meV_per_formula_unit": {"tetragonal (P4₂/nmc)": {"r²SCAN+rVV10": -13.1, "r²SCAN": -6.2, "PBEsol": 5.5, "LDA": -7.8, "HSE06": 0.3, "r²SCAN+rVV10 in VASP": -8.1, "methods_agree_on_the_sign": "no"}}, "lowest_of_these": {"r²SCAN+rVV10": "tetragonal", "r²SCAN": "tetragonal", "PBEsol": "monoclinic", "LDA": "tetragonal", "HSE06": "monoclinic or tetragonal (within 2 meV)", "r²SCAN+rVV10 in VASP": "tetragonal", "note": "In r²SCAN+rVV10 a cell that isn't counted as its phase lies lower still: the polar start's end and the Pbcn start's end."}, "r²SCAN+rVV10_over_the_polar_phase_in_two_other_quasi_random_arrangements_searched_once_meV_per_formula_unit": ["no polar phase was found", "no polar phase was found"], "phases": {"polar orthorhombic (Pca2₁)": {"search": "PET-MAD relaxed 27 starts, of which 0 kept this phase, and r²SCAN+rVV10 refined 2.", "not_found": "In r²SCAN+rVV10 it relaxed to a structure nearer to the tetragonal phase. It ended 0.36 Å rms from the pure tetragonal phase, with 2 atoms over 0.7 Å from its sites, and 33% of the way to the Pbcn phase. That end lies at -19.3 meV per formula unit from the monoclinic phase."}, "monoclinic (P2₁/c)": {"search": "PET-MAD relaxed 51 starts, of which 50 kept this phase, and r²SCAN+rVV10 refined 5.", "r²SCAN+rVV10": {"a_b_c_A": [5.375, 5.03, 5.011], "angles_deg": [90.0, 90.0, 96.3], "volume_per_cation_site_A3": 33.67, "by_element": {"Ge": {"coordination": 5.4, "bond_A": 1.897, "bader_charge_e": 2.52}, "Zr": {"coordination": 6.0, "bond_A": 2.107, "bader_charge_e": 2.68}, "O": {"coordination": 2.8, "bond_A": 2.036, "bader_charge_e": -1.32}}}, "r²SCAN": {"a_b_c_A": [5.398, 5.047, 5.03], "angles_deg": [90.0, 90.0, 96.8]}, "PBEsol": {"a_b_c_A": [5.358, 5.036, 5.026], "angles_deg": [90.0, 90.0, 97.0]}, "LDA": {"a_b_c_A": [5.302, 4.997, 4.988], "angles_deg": [90.0, 90.0, 96.9]}, "gap_eV": {"r²SCAN+rVV10": 3.91, "r²SCAN": 3.89, "PBEsol": 3.18, "LDA": 3.27, "HSE06": 5.04}}, "antipolar orthorhombic (Pbca)": {"search": "PET-MAD relaxed 43 starts, of which 15 kept this phase, and r²SCAN+rVV10 refined 3.", "not_found": "In r²SCAN+rVV10 it distorted past our own limits for counting it as that phase. It ended 0.41 Å rms from the pure antipolar phase, with 6 atoms over 0.7 Å from its sites, and 25% of the way to another variant of it. That end lies at +116.1 meV per formula unit from the monoclinic phase."}, "tetragonal (P4₂/nmc)": {"search": "PET-MAD relaxed 115 starts, of which 98 kept this phase, and r²SCAN+rVV10 refined 12.", "r²SCAN+rVV10": {"a_b_c_A": [5.262, 5.006, 5.039], "volume_per_cation_site_A3": 33.18, "by_element": {"Ge": {"coordination": 4.5, "bond_A": 1.824, "bader_charge_e": 2.51}, "Zr": {"coordination": 6.3, "bond_A": 2.13, "bader_charge_e": 2.69}, "O": {"coordination": 2.5, "bond_A": 2.007, "bader_charge_e": -1.32}}, "rms_shift_from_the_pure_phase_A": 0.35, "share_of_Hf_and_Zr_with_eight_bonds_of_those_that_vacancies_allow": 0.62}, "r²SCAN": {"a_b_c_A": [5.294, 5.02, 5.047]}, "PBEsol": {"a_b_c_A": [5.248, 5.005, 5.034]}, "LDA": {"a_b_c_A": [5.175, 4.962, 5.0]}, "gap_eV": {"r²SCAN+rVV10": 3.81, "r²SCAN": 3.86, "PBEsol": 3.15, "LDA": 3.12, "HSE06": 4.97}}, "non-polar orthorhombic (Pbcn)": {"search": "PET-MAD relaxed 27 starts, of which 0 kept this phase, and r²SCAN+rVV10 refined 2.", "not_found": "In r²SCAN+rVV10 it relaxed to a structure nearer to the tetragonal phase. It ended 0.36 Å rms from the pure tetragonal phase, with 2 atoms over 0.7 Å from its sites, and 33% of the way to the Pbcn phase. That end lies at -19.4 meV per formula unit from the monoclinic phase."}}, "r²SCAN+rVV10_structure_of_the_polar_start's_end": {"cell_A": [[10.587, 0.0, 0.0], [0.0, 9.947, 0.0], [0.0, 0.0, 10.049]], "fractional_positions": {"Ge": "0.9902 0.9899 0.0120; 0.2184 0.5159 0.2711; 0.5276 0.2851 0.2933; 0.5258 0.5023 0.5266; 0.4671 0.7519 0.7568; 0.7350 0.4917 0.2373; 0.7393 0.5065 0.7616; 0.7754 0.7411 0.0144", "Zr": "0.9906 0.9930 0.5126; 0.9980 0.2358 0.2676; 0.0032 0.2294 0.7777; 0.0080 0.4833 0.0194; 0.0112 0.4915 0.5235; 0.9895 0.7498 0.2483; 0.9989 0.7482 0.7594; 0.2538 0.0199 0.2946; 0.2580 0.9969 0.7928; 0.2739 0.2725 0.0581; 0.2490 0.2553 0.5351; 0.2370 0.4904 0.7761; 0.2588 0.7666 0.0282; 0.2403 0.7495 0.5098; 0.5027 0.0103 0.0389; 0.5102 0.0115 0.5285; 0.5032 0.2573 0.7713; 0.4953 0.5271 0.0111; 0.4830 0.7544 0.2904; 0.7369 0.9916 0.2686; 0.7310 0.9714 0.7823; 0.7553 0.2445 0.9998; 0.7624 0.2540 0.5196; 0.7574 0.7315 0.5009", "O": "0.1637 0.1473 0.1700; 0.1025 0.1328 0.4104; 0.1620 0.1230 0.6673; 0.0847 0.0825 0.9008; 0.0981 0.3900 0.1726; 0.1818 0.3977 0.4077; 0.0984 0.3658 0.6544; 0.1581 0.3531 0.9120; 0.1540 0.6336 0.1419; 0.0800 0.6182 0.3764; 0.1597 0.6121 0.6312; 0.0672 0.5857 0.8582; 0.0808 0.8869 0.1185; 0.1403 0.8746 0.3741; 0.0939 0.8663 0.6241; 0.1592 0.8350 0.8706; 0.4255 0.1788 0.1851; 0.3534 0.1195 0.4362; 0.4148 0.0964 0.6854; 0.3406 0.1101 0.9424; 0.3346 0.4377 0.1603; 0.4383 0.3835 0.4139; 0.3457 0.3527 0.6762; 0.4160 0.3610 0.9226; 0.4252 0.6795 0.1174; 0.3200 0.6368 0.3555; 0.4174 0.6100 0.6202; 0.3230 0.6125 0.9030; 0.3366 0.9153 0.1467; 0.3900 0.8756 0.4186; 0.3348 0.8390 0.6694; 0.4136 0.8676 0.8988; 0.6676 0.1225 0.1318; 0.5995 0.1474 0.3904; 0.6619 0.1086 0.6367; 0.5982 0.1261 0.8951; 0.5915 0.3901 0.1552; 0.6843 0.3832 0.3735; 0.5897 0.3565 0.6163; 0.6615 0.3934 0.8760; 0.6744 0.6160 0.1063; 0.5838 0.6223 0.4015; 0.6709 0.5886 0.6215; 0.5563 0.6305 0.8488; 0.5725 0.9006 0.1904; 0.6469 0.8846 0.4237; 0.5821 0.8580 0.6753; 0.6659 0.8662 0.9453; 0.9138 0.1129 0.1154; 0.8506 0.1190 0.3767; 0.9145 0.1465 0.6186; 0.8383 0.1227 0.8639; 0.8449 0.3821 0.1518; 0.9247 0.3514 0.4172; 0.8415 0.3950 0.6664; 0.9121 0.3499 0.9148; 0.9175 0.6490 0.0819; 0.8243 0.6157 0.3344; 0.9145 0.6470 0.5993; 0.8150 0.6396 0.8525; 0.8229 0.8526 0.1530; 0.8929 0.8613 0.3923; 0.8428 0.8790 0.6466; 0.9054 0.8722 0.9072"}}, "notes_on_the_results": {"doubts": ["The cell that is listed as the monoclinic phase is strongly distorted, and lies 35% of the way to the polar phase.", "The cell that is listed as tetragonal is so only on average. It has distorted with the cell's own period, and only 62% of the Hf and Zr that could have eight bonds keep them. An undistorted tetragonal phase would lie higher."]}, "run_times": ["one phase's search with PET-MAD, and its r²SCAN+rVV10 relaxations in our DFT code, 3 runs (96 atoms): 272 to 666 s each on 4 vCPUs (AMD EPYC).", "one phase's search with PET-MAD, and its r²SCAN+rVV10 relaxations in our DFT code, 17 runs (96 atoms): 325 to 1,003 s each on 8 vCPUs (AMD EPYC).", "tighter r²SCAN+rVV10 relaxations of the phases in our DFT code, 5 runs (96 atoms): 51 to 86 s each on 8 vCPUs (AMD EPYC, Intel Xeon).", "r²SCAN+rVV10 single points in our DFT code, with a search for lower electronic states and Bader charges (96 atoms): 509 s on 16 vCPUs (AMD EPYC).", "the phases, bands and saddle relaxed again in r²SCAN, in our DFT code, with steps from PET-MAD (96 atoms): 88 s on 8 vCPUs (AMD EPYC).", "tighter r²SCAN relaxations of the phases in our DFT code (96 atoms): 336 s on 8 vCPUs (Intel Xeon).", "r²SCAN single points in our DFT code, with a search for lower electronic states (96 atoms): 77 s on 16 vCPUs (AMD EPYC).", "the phases, bands and saddle relaxed again in PBEsol, in our DFT code, with steps from PET-MAD (96 atoms): 110 s on 8 vCPUs (AMD EPYC).", "tighter PBEsol relaxations of the phases in our DFT code (96 atoms): 75 s on 8 vCPUs (AMD EPYC).", "PBEsol single points in our DFT code, with a search for lower electronic states (96 atoms): 19 s on 16 vCPUs (AMD EPYC).", "the phases, bands and saddle relaxed again in LDA, in our DFT code, with steps from PET-MAD (96 atoms): 131 s on 8 vCPUs (AMD EPYC).", "tighter LDA relaxations of the phases in our DFT code (96 atoms): 63 s on 8 vCPUs (AMD EPYC).", "LDA single points in our DFT code, with a search for lower electronic states (96 atoms): 19 s on 16 vCPUs (AMD EPYC).", "HSE06 single points in our DFT code, with a search for lower electronic states (96 atoms): 23 s on one H200."]}